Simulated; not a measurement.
{"formula": "TmMgInBr6", "space_group": "P-31c", "property": "band gap", "method": {"name": "HSE06, without phonons or spin–orbit coupling", "program": "our DFT code", "known_error": "In our tests on six semiconductors with 4f electrons in the core, HSE06's gap was narrower than the measured one, mostly an edge of absorption, by 0.35 eV on average and by up to 0.6."}, "notes": ["Real 4f levels can lie within the gap, and absorb light below it.", "The gap with spin–orbit coupling isn't calculated, since our PAW files with 4f electrons in the core are only scalar-relativistic.", "Spin–orbit coupling, which is left out, may narrow this gap.", "The remaining notes are on the crystal's structure and ground state.", "Tm is calculated as trivalent, with its 4f electrons held in the core, so their moment and levels are left out. Its PAW file is pslibrary's, regenerated with an added f projector that was set by agreement with VASP.", "Tm's empty 4f level may really lie below the conduction band, and narrow the gap."], "structure": {"cell": {"a": 7.015, "c": 13.909}, "sites": [["Tm", "2c", "1/3", "2/3", 0.25], ["Mg", "2d", "2/3", "1/3", 0.25], ["In", "2b", 0, 0, 0], ["Br", "12i", 0.0079, 0.3762, 0.6371]], "relaxed_in": "r²SCAN+rVV10", "starting_structure": "a calculated one from the Alexandria database"}, "values": {"band_gap_eV": 3.87, "gap_type": "direct", "valence_top_at": "Γ", "conduction_bottom_at": "Γ", "least_direct_gap_eV": 3.87, "band_gap_with_spin_orbit_eV": null}, "ground_state": {"method": "r²SCAN+rVV10", "program": "our DFT code", "energy_above_hull_meV_per_atom": 28, "band_gap_eV": 3.38, "magnetic_order_without_4f_moments": "none"}, "run_times": {"this_property": ["Our DFT code, HSE06 single point with band energies (18 atoms, 12 k-points, bands at 3 k-points): 1.7 min on 16 vCPUs (Intel Xeon)."]}}